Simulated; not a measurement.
{"formula": "Pd2ZrIn", "space_group": "Fm-3m", "property": "the formation energy and the cohesive energy", "method": {"name": "the RPA on formation and cohesion, starting from the crystal as relaxed in r²SCAN", "program": "VASP 6.6.1", "as_run": ["VASP calculated the energy by the RPA, with exact exchange, on r²SCAN's orbitals, for the structure that r²SCAN relaxed, and moved no atom."], "by_quantity": ["formation energy: RPA; from hcp Zr and fcc In", "cohesive energy: RPA"], "in_general": "Exact exchange plus correlation in the random-phase approximation (RPA), on r²SCAN's orbitals, for the relaxed crystal, its elements and most free atoms, without vibrations. It takes metals and magnets. In our tests it missed 41 measured formation enthalpies by 0.05 eV per atom on average, and r²SCAN by 0.07. Twelve light insulators' cohesive energies were 0.1 to 0.4 eV per atom below the measurements in Goldzak et al. (2022). VASP gives the exchange and correlation energies. In a second check, our DFT code repeats them for the crystal and most elements, but no free atom. Our own scripts combine and extrapolate runs with several cutoffs, k-meshes, boxes and frozen cores.", "caveats": ["The error is judged from the changes with the k-mesh and from tests against a second program. The cohesive energy's error also has an allowance for the free atoms, which is largest, and partly a guess, for an open d shell. Both errors leave out the RPA's own error.", "The RPA's orbitals, r²SCAN's and not PBEsol's, were chosen here partly because they matched measured energies and volumes slightly better, in tests that may have included this crystal."]}, "notes": ["VASP calculated the energy by the RPA, with exact exchange, on r²SCAN's orbitals, for the structure that r²SCAN relaxed, and moved no atom.", "The exact exchange has a correction for the frozen outer core of In, from separate runs with and without those shells in the valence.", "The error is judged from the changes with the k-mesh and from tests against a second program. The cohesive energy's error also has an allowance for the free atoms, which is largest, and partly a guess, for an open d shell. Both errors leave out the RPA's own error. Between two forms of one formula the elements cancel, which usually leaves an error of 0.01 to 0.025 eV per atom. The calculations went as far as 125 k-points for Pd₂ZrIn, with reduced cutoffs on the finest mesh."], "values": {"formation_energy_by_the_RPA_in_eV_per_atom": "-0.77 (from hcp Zr and fcc In)", "cohesive_energy_by_the_RPA_in_eV_per_atom": 4.66}, "structure": {"cell": {"a": 6.581}, "sites": [["Pd", "8c", 0.25, 0.25, 0.25], ["Zr", "4a", 0, 0, 0], ["In", "4b", 0.5, 0.5, 0.5]], "relaxed_in": "r²SCAN", "starting_structure": "a calculated one from the Materials Cloud three-dimensional crystals database, as copied in the data set Massive Atomic Diversity"}, "notes_on_the_results": {"notes": ["Formation energy by the RPA: −0.77 ± 0.03 eV per atom, from fcc Pd (space group Fm-3m), hcp Zr (space group P6_3/mmc) and fcc In (space group Fm-3m), whose energies were found beforehand. Solid Pd, Zr and In are as r²SCAN+rVV10 relaxed them.", "r²SCAN itself gives a formation energy of −0.752 eV per atom, from ω-Zr (space group P6/mmm, lower in r²SCAN than its usual form) and tetragonal In (space group I4/mmm). From the RPA's forms of the elements, without the false moments that it gives metallic Pd, it would give about −0.76.", "Cohesive energy by the RPA: 4.66 ± 0.10 eV per atom, from free atoms, without zero-point motion. For comparison, it gives 3.57 for fcc Pd, 5.9 ± 0.3 for hcp Zr and 2.47 for fcc In, in eV per atom.", "r²SCAN itself gives a cohesive energy of 4.82 eV per atom. On the same structure as the RPA, exact exchange alone gives 1.3 eV per atom. All of these leave out spin–orbit coupling, which lowers a free atom of In, whose shell is open. That alone would make a measured cohesive energy lower, by up to about 0.08 eV per atom."], "on_the_method": {"uncertainty_of_the_calculation": {"formation energy": "0.03 eV per atom", "cohesive energy": "0.1 eV per atom"}}}, "run_times": {"this_calculation": ["Choice of k-meshes: 2 s on 4 vCPUs (Intel Xeon).", "VASP, r²SCAN ground state (4 atoms, 18×18×18 k-mesh): 2.7 min on 16 vCPUs (AMD EPYC).", "VASP, RPA@r²SCAN total energy with its ground state (4 atoms, 3×3×3 k-mesh, 460 eV cutoff, all bands, 307 eV response cutoff): 10 min on 32 vCPUs (AMD EPYC).", "VASP, EXX@r²SCAN energy with its ground state, 2 runs (4 atoms, 3×3×3 k-mesh): 31 to 32 s each on 16 vCPUs (AMD EPYC).", "VASP, RPA@r²SCAN total energy at reduced cutoffs with its ground state, 2 runs (4 atoms, 380 eV cutoff, bands to 205 eV, 140 eV response cutoff): 2.1 min (3×3×3 k-mesh) and 6.0 min (4×4×4 k-mesh) on 16 vCPUs.", "VASP, RPA@r²SCAN total energy at reduced cutoffs with its ground state (4 atoms, 5×5×5 k-mesh, 380 eV cutoff, bands to 205 eV, 140 eV response cutoff): 8.1 min on 32 vCPUs (AMD EPYC).", "Together these used 13 vCPU-hours."]}}